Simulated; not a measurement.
{"formula": "AgInGa11", "space_group": "C2/m", "property": "electric field gradients and quadrupole couplings", "method": {"name": "r²SCAN", "program": "dft", "known_error": "In our tests on 74 crystals, 83 quadrupole couplings of various elements lay typically 10% from the measured ones, and within 25% four times in five, though small ones can be far off."}, "notes": ["The gradients are for atoms at rest. Vzz is the tensor's principal value of largest size. A coupling is the size of eQVzz/h, for the isotope's tabulated quadrupole moment Q (Stone, IAEA, INDC(NDS)-0833, 2021). A site's number counts its element's sites in the structure's order.", "Spin–orbit coupling is left out, which can move the gradients at and beside In. In our tests it moved some heavy elements' by next to nothing, and Bi's in Bi₂Se₃ by over half."], "caution": "Some of these results are doubtful; see the notes after them.", "values": {"sites": {"Ag": {"Vzz_1e21_V_per_m2": -2.25, "asymmetry": 0.72}, "In": {"Vzz_1e21_V_per_m2": 9.49, "asymmetry": 0.45, "isotope": "115In", "quadrupole_coupling_size_MHz": 177, "highest_NQR_line_MHz": 29.0}, "Ga1": {"Vzz_1e21_V_per_m2": 4.51, "asymmetry": 0.75, "Vzz_axis": "at 87° to its shortest bond (to Ag)", "isotope": "69Ga", "quadrupole_coupling_size_MHz": 18.7, "highest_NQR_line_MHz": 10.2}, "Ga2": {"Vzz_1e21_V_per_m2": 5.76, "asymmetry": 0.94, "Vzz_axis": "at 78° to its shortest bond (to Ga)", "isotope": "69Ga", "quadrupole_coupling_size_MHz": 23.8, "highest_NQR_line_MHz": 13.6}, "Ga3": {"Vzz_1e21_V_per_m2": 3.87, "asymmetry": 0.59, "Vzz_axis": "at 74° to its shortest bond (to Ga)", "isotope": "69Ga", "quadrupole_coupling_size_MHz": 16.0, "highest_NQR_line_MHz": 8.45}, "Ga4": {"Vzz_1e21_V_per_m2": -3.93, "asymmetry": 0.95, "Vzz_axis": "at 22° to its shortest bond (to Ga)", "isotope": "69Ga", "quadrupole_coupling_size_MHz": 16.3, "highest_NQR_line_MHz": 9.27}}}, "structure": {"cell": {"a": 5.224, "b": 12.261, "c": 8.032, "beta": 100.15}, "sites": [["Ag", "2a", 0, 0, 0], ["In", "2d", 0, 0.5, 0.5], ["Ga", "2b", 0, 0.5, 0], ["Ga", "4f", 0.25, 0.25, 0.5], ["Ga", "8j", 0.1538, 0.1111, 0.7339], ["Ga", "8j", 0.2053, 0.321, 0.8584]], "relaxed_in": "r²SCAN", "starting_structure": "a calculated one from the Alexandria database"}, "ground_state": {"method": "r²SCAN", "program": "dft", "energy_above_hull_meV_per_atom": 162, "magnetic_order": "none"}, "notes_on_the_results": {"notes": ["By Löwdin's projections, Ga1's p orbital along the axis of Vzz holds 0.61 electrons, and the two across it 0.74 each on average; Ga2's p orbital along the axis of Vzz holds 0.55 electrons, and the two across it 0.66 each on average; Ga4's p orbital along the axis of Vzz holds 0.67 electrons, and the two across it 0.56 each on average. These counts move charge from anions to cations, so they compare only between sites with like neighbours, and to about 0.03 electron. In our tests an imbalance of under 0.2 electron followed the gradient poorly.", "At Ag and In, a coarser mesh of k-points may change the gradient by up to a quarter, or by 0.04 × 10²¹ V/m² where it is small.", "Where the asymmetry is near 1, Vzz's sign and axis say little.", "The remaining notes are on the crystal's structure and ground state.", "The crystal's relaxation moved far from the starting structure."]}, "run_times": {"this_property": ["r²SCAN single point with electric field gradients, 2 runs (13 atoms): 18 s (360 k-points) and 22 s (768 k-points) on 16 vCPUs.", "r²SCAN single point (13 atoms, 360 k-points): 25 s on 16 vCPUs (AMD EPYC).", "Together these used 17 vCPU-minutes."]}}